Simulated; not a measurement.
{"material": "Cr(110) on Na₂O(111) (antifluorite structure)", "family": "metal films on oxides and halides", "design": {"metal": "Cr(110)", "substrate": "Na2O(111)"}, "interface": "Cr(110) on Na₂O(111) (antifluorite structure)", "metal_structure": "bcc", "model": "A clean film on a clean face, at 0 K. It is strained to a common cell with at least six of its atoms to a layer, and never to a smaller one or a multiple of that, even where the two lattices match, so it usually meets the face at many different sites. The work of adhesion is the work to part them, or twice the metal's surface energy if that is less. The contact angle follows from it by the Young–Dupré equation.", "method": "r²SCAN+rVV10 with PAW at 450 eV, in our DFT code. The learned potential PET-MAD searched for the face's reconstruction and the film's placing, and DFT relaxed the lowest that it found, with the ceramic's lower half held and the film's outer layers rigid. There is no dipole correction. Each material's crystal and surface energy, and an insulator's band edges, were calculated once beforehand, and aren't among this design's timed runs.", "check_against_measurements": {"summary": "The work of adhesion was compared with published wetting, mostly read at second hand (Harding 1970, Ogino 1973, Li 1992, Gladkikh 2015, and others). Nearly all is of liquid drops, whose works were divided by 0.78, the median ratio of the liquids' measured tensions to the calculated surface energies. On 46 pairs, changes were 0.73 J/m² off, against 0.84 for predicting none, but changes of substrate alone were no better than predicting none, and Fe, Co and Ni on silica came out about 1 J/m² too low. So the least change is supported only for a change of metal. A single contact angle, fitted to all pairs, does better, at 0.60. Pairs that reacted in the laboratory were left out, though some are allowed here, such as Ti on MgO. The angle was not scored, and the height and the barrier are unchecked. Three pairs that were found later, on Y₂O₃ and BaTiO₃, were missed by 0.4 to 0.6 J/m², and leave those figures nearly as they are. Only 16 of the listed crystals were compared, so the rest are unchecked, as are films of Sb, Bi and compounds.", "properties": {"work of adhesion": {"bar": "missed, with an error in a change of 0.73 J/m² where at most 0.45 was allowed, and 73% of signs right where 80% were needed", "least_change_taken_as_resolved": "0.8 J/m²"}}, "failed": {"a work of adhesion's change between two substrates": "an error in a change of 0.68 J/m², against a bar of 0.45 and 0.60 for predicting no change"}}, "known_limit": "The work to part is the strained film's, while the metal's surface energy is the unstrained one. The contact angle, the cap on the work of adhesion and any interface energy therefore mix the two, and may be biased where the strain changes the film's area by over 5%, as it does in this cell. The size of that bias wasn't calculated.", "warnings": ["This method makes chromium far too magnetic, with 2.4 to 2.8 μB inside test films and a lattice constant of 2.945 Å in our DFT code, and 2.7 μB and 2.950 Å for the crystal in VASP, against a measured 0.62 μB and 2.884 Å (as quoted by Harris-Lee et al. 2021, arXiv:2103.02532). Held nonmagnetic, in cells of other strains, its surface energy was a quarter higher, and its work to part about 0.1 J/m² higher on three oxides and 1.0 higher on one nitride. So its values needn't be real chromium's.", "The pair was screened for reactions by a potential with no spin, which can miss this metal's."], "work_of_adhesion_J_per_m2": 0.54, "work_to_part_J_per_m2": 0.54, "work_to_part_before_sides_relax_J_per_m2": 0.57, "work_to_part_by_PET_MAD_J_per_m2": 0.45, "contact_angle_degrees": 146, "metal_surface_energy_J_per_m2": 3.13, "ceramic_surface_energy_mean_of_both_faces_J_per_m2": 0.49, "first_layer_above_highest_ceramic_atom_angstrom": 2.99, "first_layer_to_nearest_ceramic_atom": {"Cr–Na": {"least_angstrom": 3.09, "mean_angstrom": 3.32}, "Cr–O": {"least_angstrom": 3.85, "mean_angstrom": 4.14}}, "in_the_top_angstrom_of_a_cell_of_the_bare_face": "1 Na and 1 O", "area_angstrom2": 103.9, "film_principal_strains": [0.0576, 0.0016], "angle_as_laid_between_film_shortest_in_plane_bond_and_face_shortest_repeat_degrees": 8.9, "k_mesh": [3, 3, 1], "electron_barrier_with_HSE06_edges_eV": 2.42, "ceramic_HSE06_gap_on_its_mesh_eV": 3.55, "barrier_range_over_the_middle_atoms_eV": 0.05, "barrier_definition": "The bulk's HSE06 conduction edge, lined up on the electrostatic potential at the slab's middle atoms, less the slab's r²SCAN+rVV10 Fermi level. The range is the span of those atoms' line-ups. That span is between single sites of a thin, relaxed slab, and isn't the mean's error. In 173 test designs the innermost atoms alone moved the mean by at most about 0.25 eV.", "bulk_HSE06_and_r2SCAN_edges_seconds_on_16_CPUs": 11, "crystals": ["Na₂O is indexed in Fm-3m, with a = 5.478 Å, as DFT relaxed it. It started from the Crystallography Open Database's entry 1010876, which PET-MAD relaxed first."], "structure_relaxed_by_PET_MAD": {"cell_angstrom": [[-7.747, 6.709, 0.0], [-7.747, -6.709, 0.0], [0.0, 0.0, 28.144]], "elements": ["Na", "Na", "Na", "Na", "Na", "Na", "Na", "Na", "O", "O", "O", "O", "O", "O", "O", "O", "Na", "Na", "Na", "Na", "Na", "Na", "Na", "Na", "Na", "Na", "Na", "Na", "Na", "Na", "Na", "Na", "O", "O", "O", "O", "O", "O", "O", "O", "Na", "Na", "Na", "Na", "Na", "Na", "Na", "Na", "Na", "Na", "Na", "Na", "Na", "Na", "Na", "Na", "O", "O", "O", "O", "O", "O", "O", "O", "Na", "Na", "Na", "Na", "Na", "Na", "Na", "Na", "Cr", "Cr", "Cr", "Cr", "Cr", "Cr", "Cr", "Cr", "Cr", "Cr", "Cr", "Cr", "Cr", "Cr", "Cr", "Cr", "Cr", "Cr", "Cr", "Cr", "Cr", "Cr", "Cr", "Cr", "Cr", "Cr", "Cr", "Cr", "Cr", "Cr", "Cr", "Cr", "Cr", "Cr", "Cr", "Cr", "Cr", "Cr", "Cr", "Cr", "Cr", "Cr", "Cr", "Cr", "Cr", "Cr", "Cr", "Cr", "Cr", "Cr", "Cr", "Cr", "Cr", "Cr", "Cr", "Cr", "Cr", "Cr", "Cr", "Cr", "Cr", "Cr", "Cr", "Cr"], "positions_angstrom": [[-7.748, 2.235, 5.5], [-13.558, -1.12, 5.5], [-5.812, -1.12, 5.5], [-3.875, 2.235, 5.5], [-9.685, -1.12, 5.5], [-1.938, -1.12, 5.5], [-7.748, -4.474, 5.5], [-11.622, 2.235, 5.5], [-9.685, 1.116, 6.307], [-7.748, 4.471, 6.307], [-7.748, -2.238, 6.307], [-5.812, 1.116, 6.307], [-11.622, -2.238, 6.307], [-3.875, -2.238, 6.307], [-1.938, 1.116, 6.307], [-13.558, 1.116, 6.307], [-11.622, -0.002, 7.095], [-9.685, 3.353, 7.095], [-9.685, -3.356, 7.095], [-7.748, -0.002, 7.095], [-5.812, 3.353, 7.095], [-5.812, -3.356, 7.095], [-3.875, -0.002, 7.095], [-7.748, 6.707, 7.095], [-9.684, 1.118, 8.681], [-7.747, 4.472, 8.681], [-7.747, -2.237, 8.681], [-5.81, 1.118, 8.681], [-11.62, -2.237, 8.681], [-3.874, -2.237, 8.681], [-1.937, 1.118, 8.681], [-13.557, 1.118, 8.681], [-11.62, 0.0, 9.472], [-9.684, 3.354, 9.472], [-9.684, -3.354, 9.472], [-7.747, -0.0, 9.472], [-5.81, 3.354, 9.472], [-5.81, -3.354, 9.472], [-3.873, 0.0, 9.472], [0.0, 0.0, 9.472], [-7.754, 2.235, 10.293], [-13.56, -1.122, 10.29], [-5.813, -1.122, 10.29], [-3.871, 2.24, 10.286], [-9.686, -1.115, 10.284], [-1.94, -1.115, 10.284], [-7.754, -4.474, 10.293], [-11.618, 2.24, 10.286], [-11.634, 0.013, 11.888], [-9.694, 3.368, 11.902], [-9.694, -3.341, 11.902], [-7.749, 0.006, 11.902], [-5.814, 3.348, 11.896], [-5.814, -3.361, 11.896], [-3.887, 0.014, 11.888], [-0.002, 0.006, 11.902], [-7.757, 2.246, 12.629], [-13.568, -1.118, 12.624], [-5.821, -1.118, 12.624], [-3.878, 2.245, 12.611], [-9.699, -1.108, 12.594], [-1.952, -1.108, 12.594], [-7.756, -4.463, 12.629], [-11.625, 2.245, 12.61], [-9.693, 1.127, 13.55], [-7.738, 4.471, 13.559], [-7.738, -2.238, 13.558], [-5.819, 1.127, 13.607], [-11.655, -2.204, 13.552], [-3.908, -2.204, 13.551], [-1.945, 1.127, 13.55], [-13.565, 1.127, 13.606], [-17.232, -3.975, 16.877], [-21.072, -0.659, 16.857], [-21.771, 3.194, 16.859], [-17.89, -0.172, 16.891], [-18.84, 4.116, 16.87], [-15.026, 0.778, 16.851], [-24.013, -1.544, 16.873], [-20.095, -4.914, 16.863], [-25.637, -0.173, 16.891], [-21.774, -3.518, 16.86], [-22.771, 0.777, 16.851], [-18.84, -2.594, 16.869], [-20.095, 1.797, 16.862], [-16.265, -1.543, 16.873], [-17.231, 2.734, 16.877], [-13.323, -0.66, 16.858], [-24.324, 0.448, 18.648], [-20.468, -2.912, 18.653], [-21.438, 1.277, 18.685], [-17.554, -2.078, 18.699], [-18.536, 2.118, 18.644], [-14.653, -1.241, 18.647], [-23.363, -3.745, 18.633], [-27.256, -0.406, 18.629], [-18.536, -4.592, 18.644], [-22.4, -1.241, 18.648], [-23.363, 2.964, 18.633], [-19.51, -0.406, 18.629], [-20.468, 3.797, 18.654], [-16.577, 0.449, 18.648], [-25.301, -2.077, 18.699], [-21.438, -5.433, 18.685], [-17.078, -4.173, 20.561], [-20.951, -0.818, 20.561], [-21.92, 3.375, 20.561], [-18.046, 0.02, 20.561], [-19.014, 4.213, 20.561], [-15.141, 0.859, 20.561], [-23.856, -1.657, 20.561], [-19.983, -5.012, 20.561], [-25.793, 0.02, 20.561], [-21.92, -3.334, 20.561], [-22.888, 0.859, 20.561], [-19.014, -2.496, 20.561], [-19.983, 1.698, 20.561], [-16.109, -1.657, 20.561], [-17.078, 2.536, 20.561], [-13.204, -0.818, 20.561], [-24.34, 0.44, 22.644], [-20.467, -2.915, 22.644], [-21.435, 1.278, 22.644], [-17.562, -2.076, 22.644], [-18.53, 2.117, 22.644], [-14.657, -1.238, 22.644], [-23.372, -3.754, 22.644], [-27.245, -0.399, 22.644], [-18.53, -4.592, 22.644], [-22.404, -1.238, 22.644], [-23.372, 2.955, 22.644], [-19.499, -0.399, 22.644], [-20.467, 3.794, 22.644], [-16.594, 0.44, 22.644], [-25.309, -2.076, 22.644], [-21.435, -5.431, 22.644]]}, "structure_relaxed_by_DFT": {"cell_angstrom": [[-7.747, 6.709, 0.0], [-7.747, -6.709, 0.0], [0.0, 0.0, 28.144]], "elements": ["Na", "Na", "Na", "Na", "Na", "Na", "Na", "Na", "O", "O", "O", "O", "O", "O", "O", "O", "Na", "Na", "Na", "Na", "Na", "Na", "Na", "Na", "Na", "Na", "Na", "Na", "Na", "Na", "Na", "Na", "O", "O", "O", "O", "O", "O", "O", "O", "Na", "Na", "Na", "Na", "Na", "Na", "Na", "Na", "Na", "Na", "Na", "Na", "Na", "Na", "Na", "Na", "O", "O", "O", "O", "O", "O", "O", "O", "Na", "Na", "Na", "Na", "Na", "Na", "Na", "Na", "Cr", "Cr", "Cr", "Cr", "Cr", "Cr", "Cr", "Cr", "Cr", "Cr", "Cr", "Cr", "Cr", "Cr", "Cr", "Cr", "Cr", "Cr", "Cr", "Cr", "Cr", "Cr", "Cr", "Cr", "Cr", "Cr", "Cr", "Cr", "Cr", "Cr", "Cr", "Cr", "Cr", "Cr", "Cr", "Cr", "Cr", "Cr", "Cr", "Cr", "Cr", "Cr", "Cr", "Cr", "Cr", "Cr", "Cr", "Cr", "Cr", "Cr", "Cr", "Cr", "Cr", "Cr", "Cr", "Cr", "Cr", "Cr", "Cr", "Cr", "Cr", "Cr", "Cr", "Cr"], "positions_angstrom": [[-7.748, 2.235, 5.5], [-13.558, -1.12, 5.5], [-5.812, -1.12, 5.5], [-3.875, 2.235, 5.5], [-9.685, -1.12, 5.5], [-1.938, -1.12, 5.5], [-7.748, -4.474, 5.5], [-11.622, 2.235, 5.5], [-9.685, 1.116, 6.307], [-7.748, 4.471, 6.307], [-7.748, -2.238, 6.307], [-5.812, 1.116, 6.307], [-11.622, -2.238, 6.307], [-3.875, -2.238, 6.307], [-1.938, 1.116, 6.307], [-13.558, 1.116, 6.307], [-11.622, -0.002, 7.095], [-9.685, 3.353, 7.095], [-9.685, -3.356, 7.095], [-7.748, -0.002, 7.095], [-5.812, 3.353, 7.095], [-5.812, -3.356, 7.095], [-3.875, -0.002, 7.095], [-7.748, 6.707, 7.095], [-9.684, 1.118, 8.681], [-7.747, 4.472, 8.681], [-7.747, -2.237, 8.681], [-5.81, 1.118, 8.681], [-11.62, -2.237, 8.681], [-3.874, -2.237, 8.681], [-1.937, 1.118, 8.681], [-13.557, 1.118, 8.681], [-11.62, 0.0, 9.472], [-9.684, 3.354, 9.472], [-9.684, -3.354, 9.472], [-7.747, 0.0, 9.472], [-5.81, 3.354, 9.472], [-5.81, -3.354, 9.472], [-3.873, 0.0, 9.472], [0.0, 0.0, 9.472], [-7.75, 2.236, 10.257], [-13.557, -1.118, 10.259], [-5.81, -1.118, 10.259], [-3.872, 2.236, 10.256], [-9.683, -1.118, 10.256], [-1.936, -1.118, 10.256], [-7.75, -4.474, 10.257], [-11.619, 2.236, 10.256], [-11.618, 0.001, 11.877], [-9.686, 3.356, 11.88], [-9.686, -3.352, 11.88], [-7.749, -0.001, 11.877], [-5.81, 3.351, 11.874], [-5.81, -3.358, 11.874], [-3.871, 0.001, 11.877], [-0.002, -0.001, 11.877], [-7.748, 2.234, 12.614], [-13.554, -1.118, 12.624], [-5.807, -1.118, 12.624], [-3.879, 2.233, 12.616], [-9.683, -1.116, 12.608], [-1.936, -1.116, 12.608], [-7.748, -4.474, 12.614], [-11.626, 2.233, 12.616], [-9.682, 1.116, 13.516], [-7.743, 4.466, 13.515], [-7.743, -2.244, 13.515], [-5.819, 1.121, 13.516], [-11.623, -2.231, 13.516], [-3.876, -2.23, 13.516], [-1.935, 1.116, 13.516], [-13.566, 1.121, 13.516], [-17.072, -4.163, 16.521], [-20.954, -0.817, 16.448], [-21.92, 3.373, 16.502], [-18.051, 0.014, 16.514], [-19.003, 4.22, 16.577], [-15.149, 0.858, 16.495], [-23.86, -1.65, 16.553], [-19.949, -4.996, 16.476], [-25.798, 0.014, 16.514], [-21.92, -3.336, 16.502], [-22.896, 0.858, 16.495], [-19.003, -2.49, 16.577], [-19.949, 1.713, 16.476], [-16.113, -1.65, 16.553], [-17.072, 2.546, 16.521], [-13.207, -0.817, 16.448], [-24.337, 0.449, 18.588], [-20.468, -2.91, 18.58], [-21.428, 1.279, 18.567], [-17.556, -2.071, 18.604], [-18.525, 2.113, 18.589], [-14.649, -1.229, 18.578], [-23.367, -3.752, 18.585], [-27.248, -0.388, 18.578], [-18.525, -4.596, 18.589], [-22.396, -1.229, 18.578], [-23.367, 2.957, 18.585], [-19.502, -0.388, 18.578], [-20.468, 3.798, 18.58], [-16.59, 0.449, 18.588], [-25.303, -2.07, 18.604], [-21.428, -5.43, 18.567], [-17.074, -4.168, 20.658], [-20.947, -0.814, 20.658], [-21.916, 3.38, 20.658], [-18.042, 0.025, 20.658], [-19.011, 4.218, 20.658], [-15.137, 0.864, 20.658], [-23.852, -1.652, 20.658], [-19.979, -5.007, 20.658], [-25.789, 0.025, 20.658], [-21.916, -3.329, 20.658], [-22.884, 0.864, 20.658], [-19.011, -2.491, 20.658], [-19.979, 1.702, 20.658], [-16.106, -1.652, 20.658], [-17.074, 2.541, 20.658], [-13.201, -0.814, 20.658], [-24.337, 0.444, 22.74], [-20.463, -2.91, 22.74], [-21.432, 1.283, 22.74], [-17.558, -2.071, 22.74], [-18.526, 2.122, 22.74], [-14.653, -1.233, 22.74], [-23.368, -3.749, 22.74], [-27.242, -0.394, 22.74], [-18.527, -4.587, 22.741], [-22.4, -1.233, 22.741], [-23.368, 2.96, 22.741], [-19.495, -0.394, 22.741], [-20.463, 3.799, 22.741], [-16.59, 0.444, 22.741], [-25.305, -2.071, 22.741], [-21.432, -5.426, 22.741]]}, "run_times": ["search of a film's placings with PET-MAD (136 atoms): 117 s on 16 vCPUs (AMD EPYC).", "r²SCAN+rVV10 relaxation of a slab in our DFT code, 2 runs (136 atoms): 381 to 542 s each on 60 vCPUs (AMD EPYC).", "r²SCAN+rVV10 relaxation of a slab in our DFT code, 5 runs (64 to 72 atoms): 31 to 213 s each on 16 vCPUs (AMD EPYC, Intel Xeon).", "r²SCAN+rVV10 levels of a slab in our DFT code (136 atoms): 125 s on 60 vCPUs (AMD EPYC)."]}